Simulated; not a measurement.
{"formula": "RbI3", "space_group": "Pnma", "property": "point defect", "of": {"defect": "interstitial H"}, "method": {"name": "HSE06 supercell at one k-point, with the atoms held where r²SCAN+rVV10 left them after a search in PBEsol, and corrected for its size", "program": "VASP 6.6.1, with our DFT code for the band gap and the permittivities, and pydefect 0.10.1 for the correction"}, "notes": ["Charges from +1 to −1 were calculated, in a supercell of 48 atoms whose images lie 9.7 Å apart. There, at one mean-value k-point, away from Γ, VASP relaxed twelve defect structures with PBEsol, and then, with r²SCAN+rVV10, the best at each charge that the defect held. A relaxation stops, often at its first step in the second functional, once it is predicted to gain under 4 meV more in the first or 8 meV in the second, and that gain is counted. One that runs out of steps may have up to 50 meV left. The size correction (after Kumagai and Oba) uses a static permittivity of 4.9 to 10.8 by axis.", "Only its likeliest places were calculated, so a lower one may have been missed. Only the nearest neighbours are listed, so longer bonds may be left out.", "The remaining notes are on the crystal's structure and ground state.", "The gap of a halide in r²SCAN+rVV10 is typically 25 to 35% too narrow, by our tests.", "With spin–orbit coupling a gap in r²SCAN+rVV10 is usually too narrow, so it needn't be nearer the real one than the gap without."], "caution": "Some of these results are doubtful; see the notes after them.", "values": {"host_band_gap_eV": 2.58, "stable_charges": [1, -1], "further_charges_may_be_stable": true, "transition_levels": [{"charges": "+1/-1", "above_valence_band_eV": 1.21, "below_conduction_band_eV": 1.37}]}, "structure": {"cell": {"a": 10.742, "b": 6.556, "c": 9.73}, "sites": [["Rb", "4c", 0.1695, 0.25, 0.0272], ["I", "4c", 0.1253, 0.25, 0.5443], ["I", "4c", 0.3428, 0.25, 0.3468], ["I", "4c", 0.4228, 0.25, 0.7625]], "relaxed_in": "r²SCAN+rVV10", "starting_structure": "a calculated one from the Materials Project"}, "ground_state": {"method": "r²SCAN+rVV10", "program": "our DFT code", "energy_above_hull_meV_per_atom": 0, "magnetic_order": "none"}, "notes_on_the_results": {"notes": ["VASP then ran HSE06 on three of the defect's structures and on the perfect cell, with the atoms held. Those are the states that were stable in r²SCAN or might become so, and the hybrid hasn't tested any other charge. The valence-band top is the perfect cell's highest level, moved by r²SCAN's step from its k-point to the true top, and the gap of 2.6 eV is HSE06's by our DFT code. These values leave out spin–orbit coupling, which narrows the ground state's gap by 0.15 eV.", "As the Fermi level rises through the gap, the defect's charge goes from +1 to −1. (+1/−1) lies 1.21 eV above the valence-band top and 1.37 eV below the conduction-band bottom. It takes more than one electron at once, but there the charge 0 lies 0.00 eV higher, so near that a negative U isn't shown.", "Counting from the valence-band top, the study from r²SCAN+rVV10's energies, in the same gap, has (+1/0) at 1.08 eV; (0/−1) at 1.20 eV.", "At a charge of +1, it has 2 I at 1.91 to 1.95 Å. At a charge of −1, it has 2 I at 1.77 to 1.95 Å, and 2 I atoms have moved 0.7 to 0.9 Å away from it.", "HSE06 often makes so wide a gap too narrow, by a few tenths of an eV or, in the widest, by over 2 eV, so levels may lie further from one edge or both than is given, and one just inside the true gap may be missed."], "on_the_method": {"known_error": "This sort of defect wasn't checked systematically, but donors' levels deeper than 0.1 eV were 0.3 eV from measured ones on average, and anion vacancies' 0.5 eV."}}, "run_times": {"this_property": ["Our DFT code, r²SCAN single point, 2 runs (16 atoms): 20 s (16 k-points) and 33 s (60 k-points) on 4 vCPUs (AMD EPYC).", "Our DFT code, r²SCAN single point with band energies, 3 runs (16 atoms, 16 k-points): from 17 s (bands at 27 k-points) to 28 s (bands at 54 k-points) on 16 vCPUs (AMD EPYC), summing to 71 s.", "Our DFT code, r²SCAN single point with band energies (16 atoms, 16 k-points, bands at 4 k-points): 17 s on 4 vCPUs (AMD EPYC).", "Our DFT code, HSE06 single point with band energies (16 atoms, 16 k-points, bands at 3 k-points): 3.0 min on 32 vCPUs (AMD EPYC).", "Our DFT code, r²SCAN single point with band energies (16 atoms, 45 k-points, bands at 4 k-points): 22 s on 4 vCPUs (AMD EPYC).", "Our DFT code, r²SCAN DFPT Γ-point phonons, permittivity and Born charges with their ground state (16 atoms, 24 k-points, further k-points of its own for the field's response): 46 s on 16 vCPUs (AMD EPYC).", "pydefect, finite-size charge corrections, 14 runs: 2 to 3 s each on 4 vCPUs, summing to 32 s.", "Its runs, timed or not, include those on the perfect crystal, and the semilocal search for the defect's structures."]}}